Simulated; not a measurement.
{"material": "amorphous SiO₂/largely crystalline HfO₂ with an oxide layer of 75% La and 25% Ac", "family": "dipole layers between amorphous silica and largely crystalline hafnia", "design": {"dopant": "Ac", "codopant": "La", "share": 75}, "added_cations_1e14_per_cm2": {"Ac": 1.81, "La": 5.44}, "method": "Learned potentials made this structure. NEP89 quenched the two films, and PET-MAD relaxed them, and then, with every mass set to 25 u, melted the middle of the stack at 5000 K, held it at 3200 K for 4.5 ps, cooled it to 1400 K in 9 ps and then to 100 K, and relaxed it. r²SCAN at 500 eV (PAW, Γ point, dipole correction) then relaxed it for up to 12 steps, towards 0.12 eV/Å. Atoms tagged 0 stayed where the potentials put them, and those tagged 2 moved as one body. The undoped stacks' and crystalline oxides' values were calculated beforehand in the DFT code, with the same PAW files. A threshold shift is the vacuum step of a blank, which is the same stack with a layer of HfO₂, less this stack's.", "check_against_measurements": "This method missed its check: for six elements, differences between mean shifts were 0.32 V off, where 0.25 was allowed and predicting no change gives 0.44. That supports a large change's direction, and not its size. The other quantities are unchecked. No measured shift was compared for Ac.", "limits": "There is no silicon channel, gate metal or fixed charge, and the layer was put at the interface by hand. The potentials have no explicit long-range electrostatics. PET-MAD's energies favour large dipoles more than r²SCAN's do, so it probably exaggerates differences between layers. The slab's free faces can set its gap. The melt's height is fixed by an assumed volume for each oxide, which the added thickness mostly repeats.", "note": "This is one small glass. Its step scatters from glass to glass by 0.6 to 1.2 V, depending on the layer, so only the mean of many is a prediction. A state's shares are as the DFT code divides it among the atoms, and another division would give other shares.", "zero_of_the_shifts": "The blank only adds HfO₂ to HfO₂, which should shift nothing, yet its vacuum step lies 0.26 ± 0.05 V from that of the stack with no layer, for an unknown cause. So the zero of these shifts is unsure by about that much, and those from the blank were mostly more negative than the measured ones.", "threshold_shift_of_all_cells_V": {"mean": -0.598, "standard_error": 0.068, "cells": 128, "mean_from_the_stack_with_no_layer": -0.333}, "r2SCAN": {"vacuum_step_hafnia_less_silica_eV": -1.849, "slab_gap_eV": 3.683, "highest_filled_state_shares": {"O": 0.92, "Si": 0.02, "Hf": 0.01, "La": 0.01, "Ac": 0.04}, "lowest_empty_state_shares": {"O": 0.4, "Si": 0.0, "Hf": 0.6, "La": 0.0, "Ac": 0.0}, "threshold_shift_V": 0.747, "largest_force_left_eV_per_angstrom": 0.082, "dopants": {"Ac": {"effective_coordination_number": 6.39, "oxygen_bond_angstrom": 2.562, "share_of_its_oxygens_on_Si": 0.42, "share_of_its_oxygens_on_Hf": 0.33}, "La": {"effective_coordination_number": 5.13, "oxygen_bond_angstrom": 2.422, "share_of_its_oxygens_on_Si": 0.5, "share_of_its_oxygens_on_Hf": 0.42}}, "Si_O_Si_bridges": 42, "oxygens_on_one_Si": 12, "O_O_bonds": 0}, "structure_from_the_learned_potentials": {"cell_angstrom": [10.5, 10.5, 29.0], "elements": "O Si O Si O O Si Si O Si O Si O O O O Si O O O O Si Si O O O Si O O O O O Si O O O O Si O O O O Si O O Si Si Si O O O Si O O Si O O O O O O Si Si O O O O O Si Si Si Si O O O O O Hf O Hf O Hf O O O O Hf O O O Hf O O O Hf Hf O O O O O Hf O O O Hf O O O O O Hf Hf Hf Hf Hf Hf O O Hf O O O O Hf Hf O Hf O O Hf O Hf O O O O Hf Hf Hf O O O O La O O O O O O O Ac O La La La O O La O O Ac La", "tags": "11000111100000111010100001100110101010001001010000001100100111111111110012121112111122121221121111122122122212211212212221221212222211112212121111111111111111111111", "positions_angstrom": [[4.561, 1.051, 9.908], [5.702, 2.087, 10.406], [5.775, 4.204, 5.273], [0.482, 7.724, 5.917], [7.397, 4.171, 7.283], [2.618, 3.612, 9.657], [7.348, 0.018, 11.461], [9.772, 6.245, 13.166], [4.92, 3.44, 10.87], [7.151, 4.893, 5.836], [1.87, 5.605, 8.152], [2.647, 4.184, 8.162], [4.549, 8.046, 6.174], [10.038, 4.964, 7.148], [6.82, 2.439, 9.329], [7.236, 5.133, 9.919], [6.405, 6.515, 9.579], [0.224, 9.252, 5.372], [7.612, 7.618, 9.357], [6.677, 8.81, 7.287], [6.399, 1.35, 11.685], [1.114, 0.074, 5.825], [10.056, 5.0, 5.517], [2.691, 8.866, 8.078], [0.391, 0.531, 7.193], [2.33, 7.483, 10.426], [3.296, 3.388, 11.08], [0.072, 7.45, 7.492], [1.223, 1.496, 5.044], [10.478, 6.077, 9.771], [8.877, 0.607, 11.694], [8.544, 4.627, 5.012], [2.005, 8.877, 9.547], [0.797, 4.043, 5.036], [2.979, 1.909, 11.724], [3.434, 2.932, 5.328], [7.1, 10.048, 9.906], [5.918, 7.465, 6.806], [4.088, 4.281, 7.427], [10.306, 6.548, 5.034], [7.188, 9.572, 12.752], [8.363, 1.619, 7.378], [0.286, 5.98, 8.173], [0.35, 2.179, 12.022], [2.669, 10.062, 5.878], [7.919, 4.604, 11.29], [9.507, 0.617, 8.001], [7.537, 9.067, 8.633], [5.611, 6.534, 8.098], [2.092, 7.518, 5.865], [8.942, 9.605, 8.105], [4.738, 3.371, 6.231], [8.801, 3.275, 10.974], [9.887, 1.33, 9.451], [7.131, 2.637, 7.768], [1.788, 3.089, 7.29], [8.755, 5.833, 11.964], [5.706, 2.26, 7.001], [6.842, 6.506, 5.869], [6.437, 4.915, 15.193], [4.022, 9.993, 12.116], [9.69, 1.899, 10.969], [7.209, 0.309, 16.358], [5.461, 6.778, 10.835], [3.755, 9.291, 18.995], [0.387, 8.687, 9.935], [10.309, 4.873, 13.856], [2.309, 10.323, 10.164], [3.48, 0.496, 11.018], [0.697, 7.243, 10.677], [1.808, 2.898, 5.652], [3.081, 8.616, 6.512], [5.082, 7.368, 17.598], [2.038, 9.038, 23.984], [7.83, 3.206, 19.499], [5.538, 9.036, 23.979], [5.612, 7.947, 20.175], [1.567, 3.719, 18.058], [7.536, 8.162, 18.515], [3.789, 2.638, 23.546], [1.975, 8.012, 20.482], [3.752, 0.877, 19.597], [0.858, 0.427, 18.001], [2.289, 5.32, 20.313], [3.791, 4.108, 22.155], [7.29, 4.106, 22.164], [3.969, 3.996, 19.893], [2.047, 6.595, 23.928], [2.375, 7.044, 18.293], [0.288, 4.11, 22.167], [7.288, 2.634, 23.55], [9.071, 5.77, 20.194], [5.621, 0.067, 20.206], [9.038, 6.594, 23.935], [3.708, 7.262, 19.899], [0.288, 1.217, 19.797], [1.706, 2.797, 16.357], [6.641, 1.554, 15.46], [3.677, 1.152, 17.658], [2.042, 3.786, 23.975], [7.292, 1.381, 21.964], [5.817, 9.156, 18.467], [3.796, 6.636, 21.969], [0.281, 1.384, 21.969], [3.538, 4.432, 17.993], [5.541, 5.225, 22.452], [0.286, 9.356, 22.17], [7.291, 6.634, 21.973], [5.367, 5.408, 20.28], [3.787, 9.356, 22.163], [9.036, 3.785, 23.983], [8.922, 4.34, 18.327], [2.044, 0.659, 16.151], [3.79, 7.887, 23.556], [1.674, 9.071, 18.527], [0.288, 7.889, 23.563], [9.038, 5.226, 22.459], [10.41, 2.928, 18.955], [5.54, 1.342, 23.916], [7.288, 7.886, 23.56], [3.787, 1.381, 21.964], [7.09, 0.586, 17.987], [7.29, 9.353, 22.165], [5.54, 6.592, 23.929], [0.545, 6.614, 19.781], [0.287, 2.638, 23.554], [2.23, 9.15, 16.5], [5.539, 10.47, 22.446], [0.29, 6.637, 21.978], [9.036, 9.037, 23.988], [2.037, 10.473, 22.452], [5.536, 3.784, 23.976], [7.151, 6.646, 19.755], [1.938, 0.094, 20.304], [3.571, 1.224, 14.918], [0.329, 5.299, 18.127], [2.037, 1.346, 23.92], [9.037, 10.473, 22.453], [7.186, 1.466, 19.843], [2.041, 5.226, 22.453], [2.4, 2.603, 19.666], [9.034, 1.343, 23.926], [8.993, 0.463, 20.253], [5.19, 2.472, 19.678], [8.078, 3.495, 14.504], [7.345, 5.585, 18.051], [2.888, 4.442, 12.202], [8.563, 10.255, 15.702], [4.926, 7.588, 14.561], [9.135, 7.309, 14.226], [6.897, 4.245, 12.506], [0.742, 0.656, 14.649], [4.953, 5.753, 12.894], [3.468, 4.751, 14.946], [5.095, 9.936, 14.041], [9.639, 9.712, 13.83], [3.314, 6.82, 16.176], [0.38, 7.143, 12.267], [10.44, 8.184, 18.826], [7.028, 6.998, 16.149], [8.884, 3.696, 16.51], [6.127, 9.542, 16.342], [4.666, 3.071, 16.168], [1.543, 3.124, 13.76]]}, "structure_after_r2SCAN": {"cell_angstrom": [10.5, 10.5, 29.0], "elements": "O Si O Si O O Si Si O Si O Si O O O O Si O O O O Si Si O O O Si O O O O O Si O O O O Si O O O O Si O O Si Si Si O O O Si O O Si O O O O O O Si Si O O O O O Si Si Si Si O O O O O Hf O Hf O Hf O O O O Hf O O O Hf O O O Hf Hf O O O O O Hf O O O Hf O O O O O Hf Hf Hf Hf Hf Hf O O Hf O O O O Hf Hf O Hf O O Hf O Hf O O O O Hf Hf Hf O O O O La O O O O O O O Ac O La La La O O La O O Ac La", "tags": "11000111100000111010100001100110101010001001010000001100100111111111110012121112111122121221121111122122122212211212212221221212222211112212121111111111111111111111", "positions_angstrom": [[4.539, 1.059, 9.813], [5.671, 2.076, 10.373], [5.775, 4.204, 5.273], [0.482, 7.724, 5.917], [7.397, 4.171, 7.283], [2.571, 3.544, 9.615], [7.378, 0.084, 11.383], [9.72, 6.189, 13.053], [4.879, 3.43, 10.823], [7.151, 4.893, 5.836], [1.87, 5.605, 8.152], [2.647, 4.184, 8.162], [4.549, 8.046, 6.174], [10.038, 4.964, 7.148], [6.833, 2.44, 9.339], [7.251, 5.148, 9.779], [6.41, 6.532, 9.555], [0.224, 9.252, 5.372], [7.617, 7.639, 9.368], [6.677, 8.81, 7.287], [6.293, 1.289, 11.665], [1.114, 0.074, 5.825], [10.056, 5.0, 5.517], [2.691, 8.866, 8.078], [0.391, 0.531, 7.193], [2.294, 7.493, 10.372], [3.251, 3.338, 11.028], [0.072, 7.45, 7.492], [1.223, 1.496, 5.044], [10.457, 6.073, 9.762], [8.818, 0.849, 11.635], [8.544, 4.627, 5.012], [1.966, 8.895, 9.523], [0.797, 4.043, 5.036], [2.998, 1.86, 11.685], [3.434, 2.932, 5.328], [7.112, 10.106, 9.848], [5.918, 7.465, 6.806], [4.088, 4.281, 7.427], [10.306, 6.548, 5.034], [7.351, 9.552, 12.605], [8.363, 1.619, 7.378], [0.286, 5.98, 8.173], [0.371, 2.24, 11.958], [2.669, 10.062, 5.878], [8.039, 4.582, 11.061], [9.507, 0.617, 8.001], [7.537, 9.067, 8.633], [5.611, 6.534, 8.098], [2.092, 7.518, 5.865], [8.942, 9.605, 8.105], [4.738, 3.371, 6.231], [9.081, 3.445, 10.57], [9.978, 1.279, 9.416], [7.131, 2.637, 7.768], [1.788, 3.089, 7.29], [8.67, 5.869, 11.858], [5.706, 2.26, 7.001], [6.842, 6.506, 5.869], [6.615, 4.635, 14.867], [4.043, 9.885, 11.934], [9.77, 1.998, 10.848], [7.415, 0.086, 16.042], [5.479, 6.776, 10.809], [4.009, 9.111, 18.67], [0.341, 8.706, 9.935], [10.275, 4.806, 13.667], [2.246, 10.353, 10.117], [3.48, 0.467, 10.931], [0.678, 7.249, 10.637], [1.808, 2.898, 5.652], [3.081, 8.616, 6.512], [5.226, 7.14, 17.445], [2.313, 8.872, 23.602], [8.07, 3.024, 19.084], [5.813, 8.87, 23.598], [5.896, 7.768, 19.881], [1.829, 3.654, 17.794], [7.781, 7.953, 18.156], [4.064, 2.472, 23.164], [2.265, 7.827, 20.133], [4.016, 0.693, 19.245], [1.058, 0.266, 17.663], [2.523, 5.108, 19.928], [4.066, 3.942, 21.774], [7.565, 3.941, 21.783], [4.254, 3.796, 19.553], [2.322, 6.429, 23.547], [2.507, 6.889, 17.962], [0.563, 3.945, 21.786], [7.563, 2.468, 23.169], [9.323, 5.578, 19.839], [5.893, -0.108, 19.869], [9.313, 6.428, 23.554], [3.998, 7.08, 19.491], [0.549, 1.087, 19.428], [1.955, 2.633, 16.155], [6.771, 1.286, 15.144], [3.907, 0.926, 17.33], [2.317, 3.621, 23.594], [7.567, 1.216, 21.583], [6.078, 8.961, 18.178], [4.072, 6.47, 21.588], [0.556, 1.219, 21.588], [3.811, 4.31, 17.695], [5.816, 5.059, 22.071], [0.561, 9.19, 21.789], [7.566, 6.468, 21.592], [5.658, 5.207, 19.917], [4.062, 9.19, 21.782], [9.311, 3.619, 23.602], [9.177, 4.134, 17.902], [2.218, 0.498, 15.844], [4.065, 7.721, 23.175], [1.908, 8.925, 18.22], [0.563, 7.724, 23.182], [9.313, 5.06, 22.078], [10.695, 2.845, 18.695], [5.814, 1.176, 23.534], [7.563, 7.72, 23.178], [4.062, 1.215, 21.583], [7.307, 0.371, 17.66], [7.565, 9.188, 21.784], [5.815, 6.426, 23.548], [0.791, 6.468, 19.413], [0.562, 2.472, 23.172], [2.458, 9.002, 16.168], [5.814, 10.304, 22.065], [0.565, 6.471, 21.597], [9.311, 8.871, 23.606], [2.312, 10.307, 22.071], [5.811, 3.618, 23.595], [7.413, 6.433, 19.378], [2.188, -0.076, 19.935], [3.744, 1.042, 14.629], [0.532, 5.174, 17.725], [2.312, 1.18, 23.539], [9.312, 10.308, 22.072], [7.455, 1.292, 19.469], [2.316, 5.061, 22.072], [2.683, 2.422, 19.323], [9.309, 1.177, 23.545], [9.265, 0.322, 19.888], [5.462, 2.283, 19.264], [8.219, 3.163, 14.176], [7.627, 5.391, 17.656], [2.842, 4.422, 12.105], [8.819, 10.147, 15.435], [5.17, 7.37, 14.379], [9.115, 7.227, 14.145], [7.09, 3.936, 12.193], [0.896, 0.551, 14.374], [5.124, 5.458, 12.746], [3.543, 4.61, 14.737], [5.201, 9.757, 13.817], [9.809, 9.635, 13.534], [3.484, 6.67, 15.899], [0.344, 7.146, 12.229], [10.664, 8.084, 18.577], [7.211, 6.81, 15.784], [9.199, 3.349, 16.152], [6.38, 9.288, 16.039], [4.847, 2.864, 15.893], [1.604, 3.14, 13.704]]}, "run_times": ["melt and quench of 2 cells with the learned potential PET-MAD, 64 runs (164 atoms): 1,995 to 6,386 s each on 4 vCPUs (AMD EPYC, Intel Xeon).", "r²SCAN relaxation, 128 runs (164 atoms): 280 to 3,078 s each on 16 vCPUs (AMD EPYC, Intel Xeon).", "HSE06 single point, 4 runs (164 atoms): 790 to 1,304 s each on 16 vCPUs (AMD EPYC, Intel Xeon)."]}